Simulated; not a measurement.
{"formula": "Cd4ZnO5", "space_group": "I4", "property": "elastic stiffness", "method": {"name": "r²SCAN, from the stresses under strains of about 1% with the atoms relaxed, at 0 K", "program": "dft", "known_error": "In our tests of r²SCAN on semiconductors and insulators without moments, the bulk modulus was typically 6% from the measured one (167 crystals), and the shear modulus 4%, mostly too high (57). The strained cells have tetrahedra with Blöchl's correction."}, "notes": ["The constants are the independent ones, in Voigt's notation, with x along a and y in the plane of a and b.", "The first three moduli are a polycrystal's, as Hill's means of Reuss's and Voigt's bounds, and they give the sound speeds and the Debye temperature. The hydrostatic bulk modulus is a single crystal's, in the limit of zero pressure. The minimum conductivity is Cahill's estimate of what vibrations alone would carry in the same solid fully disordered, at high temperature, and isn't the crystal's.", "An elastically stable crystal can still have unstable vibrations.", "The remaining notes are on the crystal's structure and ground state.", "The gap of an oxide of Zn, Cd, In or tetravalent Sn in r²SCAN is often half the real one."], "structure": {"cell": {"a": 7.285, "c": 4.677}, "sites": [["Cd", "8c", 0.0985, 0.2977, 0], ["Zn", "2a", 0, 0, 0.4823], ["O", "2a", 0, 0, 0.0239], ["O", "8c", 0.0885, 0.2823, 0.5037]], "relaxed_in": "r²SCAN", "starting_structure": "a calculated one from the Alexandria database"}, "values": {"bulk_modulus_GPa": 145, "shear_modulus_GPa": 52.2, "young_modulus_GPa": 140, "poisson_ratio": 0.34, "elastically_stable": true, "elastic_constants_GPa": {"C11": 228, "C12": 122, "C13": 113, "C33": 173, "C44": 55.9, "C66": 59.2, "C16": 4.3}, "density_g_per_cm3": 7.96, "hydrostatic_bulk_modulus_GPa": 144, "bulk_modulus_bounds_GPa": [144, 147], "shear_modulus_bounds_GPa": [51.5, 52.9], "universal_anisotropy_index": 0.16, "bulk_over_shear_modulus": 2.79, "young_moduli_along_x_y_z_GPa": [138, 138, 99.3], "linear_compressibilities_along_x_y_z_per_TPa": [1.72, 1.72, 3.52], "longitudinal_sound_speed_km_per_s": 5.2, "transverse_sound_speed_km_per_s": 2.56, "mean_sound_speed_km_per_s": 2.87, "debye_temperature_K": 370, "minimum_lattice_thermal_conductivity_W_per_m_K": 1.1}, "ground_state": {"method": "r²SCAN", "program": "dft", "energy_above_hull_meV_per_atom": 51, "magnetic_order": "none"}, "run_times": {"this_property": ["r²SCAN relaxation in a fixed cell for the elastic constants, 5 runs (10 atoms, 15×15×15 k-mesh): from 30 s (3 steps) to 2.3 min (6 steps) on 16 vCPUs (AMD EPYC), summing to 7.3 min.", "r²SCAN single point for the elastic constants (10 atoms, 15×15×15 k-mesh): 33 s on 16 vCPUs (AMD EPYC).", "Together these used 2.1 vCPU-hours."]}}